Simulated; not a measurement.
{"formula": "Ba2CaWN4", "space_group": "Fddd", "property": "surface energy and band edges", "of": {"face": "(1 0 1)", "termination": "Ba, with Ca at 1.48 Å beneath it as cut"}, "method": {"name": "r²SCAN on a slab, with HSE06 for the band edges that are marked so", "program": "dft", "known_error": "In our tests on ten faces, ionisation energies were on average 0.4 eV off in HSE06 and 0.8 in r²SCAN, and up to 1.1 and 1.7 too low (MgO), and seven faces' affinities 0.3 and 0.4 eV off on average, and up to 0.9 and 1.2; the surface energy is untested."}, "notes": ["The cut isn't flat, but goes round some atoms.", "The cut breaks 22.2 Ba–N (2.89 to 3.24 Å) and 6.4 Ca–N (2.42 to 2.80 Å) bonds per nm², for the two new faces together.", "The slab is bare and stoichiometric. A learned potential (PET-OMat) chose its cut and starting positions, from which r²SCAN relaxed it, with its middle held. A reconstruction may have been missed.", "The values leave out spin–orbit coupling.", "The remaining notes are on the crystal's structure and ground state.", "A real form can lie above another if it is made at high pressure or temperature. DFT can also misrank two forms, as r²SCAN puts rutile above anatase, and hcp Co above bcc.", "The gap in r²SCAN is typically 20 to 30% too narrow, by our tests."], "values": {"surface_energy_J_per_m2": 0.73, "ionisation_energy_eV": 2.07, "electron_affinity_eV": -0.22, "ionisation_energy_hse06_eV": 2.39, "electron_affinity_hse06_eV": -0.48, "tensile_surface_stress_averaged_over_directions_N_per_m": 0.4, "outer_atoms_move_out_from_slab_middle_A": {"Ba": -0.47}}, "structure": {"origin_choice": 2, "cell": {"a": 10.842, "b": 11.998, "c": 17.967}, "sites": [["Ba", "16e", 0.3049, 0.125, 0.125], ["Ba", "16g", 0.125, 0.125, 0.5133], ["Ca", "16g", 0.125, 0.125, 0.2859], ["W", "16f", 0.125, 0.3825, 0.125], ["N", "32h", 0.0147, 0.0261, 0.3828], ["N", "32h", 0.1163, 0.2919, 0.2093]], "relaxed_in": "r²SCAN", "starting_structure": "a measured one from the Crystallography Open Database", "slab": {"atoms": 160, "thickness_A": 23.2, "surface_cell": {"a": 10.49, "b": 12.0, "gamma": 90.0}}}, "ground_state": {"method": "r²SCAN", "program": "dft", "energy_above_hull_meV_per_atom": 12, "magnetic_order": "none"}, "notes_on_the_results": {"notes": ["The slab's lowest empty level lies 0.8 eV below the crystal's conduction band. It isn't counted as a state of the face, since it is bound by under 0.7 eV, if at all, and so probably spreads into the vacuum.", "The remaining notes are on the crystal's structure and ground state.", "The crystal lies 12 meV per atom above another structure of this formula, one built by analogy with a form of Ba₂CaMoN₄, in space group Pbca."]}, "run_times": {"this_property": ["The learned potential PET-OMat, first guess at the structure, which DFT may not use (32 atoms): 14 s on 4 vCPUs (AMD EPYC).", "The learned potential PET-OMat, screening and relaxations of candidate slabs, 3 runs (at most 128 atoms): from 3.9 min (1 face) to 24 min (13 faces) on 16 vCPUs (AMD EPYC), summing to 34 min.", "r²SCAN relaxation in a fixed cell, 7 runs (4 k-points, cell with vacuum): from 22 s (64 atoms, 6 steps) to 2.8 min (96 atoms, 13 steps) on 16 vCPUs (AMD EPYC), summing to 8.8 min.", "r²SCAN single point, 10 runs (cell with vacuum): from 16 s (64 atoms, 4 k-points) to 95 s (160 atoms, 4 k-points) on 16 vCPUs (AMD EPYC), summing to 6.5 min.", "r²SCAN single point, 3 runs (32 atoms): from 20 s (3×3×3 k-mesh) to 27 s (24 k-points) on 4 vCPUs (AMD EPYC), summing to 73 s.", "r²SCAN single point with band energies, 3 runs (cell with vacuum): from 1.9 min (96 atoms, 9 k-points, bands at 20 k-points) to 3.7 min (160 atoms, 4 k-points, bands at 12 k-points) on 16 vCPUs (AMD EPYC), summing to 7.8 min.", "r²SCAN single point with band energies, 2 runs (32 atoms, bands at 1 k-point): 17 s (16 k-points) and 19 s (3×3×3 k-mesh) on 4 vCPUs (AMD EPYC).", "HSE06 single point with band energies (32 atoms, 3×3×3 k-mesh, bands at 2 k-points): 39 s on 32 vCPUs (AMD EPYC).", "HSE06 single point, 3 runs (4 k-points, cell with vacuum): from 89 s (64 atoms) to 5.0 min (96 atoms) on 16 vCPUs (AMD EPYC), summing to 8.5 min.", "Together these used 18 vCPU-hours.", "These runs were for 4 cuts of its faces together."]}}